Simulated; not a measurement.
{"formula": "RbPbCl3", "space_group": "R-3", "property": "refractive index and optical absorption", "method": {"name": "r²SCAN+rVV10 by independent particles, moved to HSE06's gap, without excitons, local fields, phonons or spin–orbit coupling", "program": "dft", "known_error": "In our tests on 54 crystals with direct gaps over 1.2 eV, it missed the refractive index measured below the gap by 3% on average, while Abbe numbers were about a quarter too high, and absorption near the edge was often only half the measured."}, "notes": ["If p, d or f levels of Pb form a band edge, spin–orbit coupling mixes them, which can brighten a weak or forbidden transition, though not one that parity forbids, and can shrink the spread between polarisations.", "The onsets share the error of HSE06's gap. In our tests on 56 compounds of Tl, Pb or Bi, HSE06 without spin–orbit coupling missed the measured gap by 0.5 eV on average, and was usually too wide.", "If this is a halide perovskite, its gap with the coupling is far too narrow: in our tests by 0.5 eV with germanium, and in static cubic cells by 1.1 to 2.1 with tin and 1.5 with lead.", "Coordinates of k are in the reciprocal axes of the conventional cell.", "The remaining notes are on the crystal's structure and ground state.", "Without spin–orbit coupling, the gap in r²SCAN+rVV10 of a halide of Tl or Pb is typically about 10% too narrow.", "With spin–orbit coupling a gap in r²SCAN+rVV10 is usually too narrow, so it needn't be nearer the real one than the gap without."], "caution": "Some of these results are doubtful; see the notes after them.", "values": {"refractive_index_at_long_wavelengths": 1.77, "electronic_permittivity": 3.13, "refractive_index_at_589_nm": 1.81, "refractive_index_at_589_nm_by_polarisation": {"across c": 1.82, "along c": 1.8}, "birefringence_at_long_wavelengths": 0.017, "birefringence_at_589_nm": 0.02, "abbe_number": 25, "onset_of_direct_absorption_at_1_per_μm_eV": 5.0, "onset_above_band_gap_eV": 0.4, "onset_of_direct_absorption_at_10_per_μm_eV": 5.32, "direct_absorption_at_589_nm_per_μm": 0, "efficiency_of_an_ideal_solar_cell_0.5_μm_thick_by_direct_absorption_percent": 0.0}, "structure": {"cell": {"a": 7.688, "c": 20.711}, "sites": [["Rb", "6c", 0, 0, 0.1361], ["Pb", "6c", 0, 0, 0.3428], ["Cl", "18f", 0.0286, 0.3997, 0.9215]], "relaxed_in": "r²SCAN+rVV10", "starting_structure": "a calculated one from the Alexandria database"}, "ground_state": {"method": "r²SCAN+rVV10", "program": "dft", "energy_above_hull_meV_per_atom": 60, "magnetic_order": "none"}, "notes_on_the_results": {"notes": ["Every transition is moved up by 0.57 eV, which makes the least direct gap 4.73 eV, as in HSE06. The band gap in HSE06 is 4.60 eV, and without phonons nothing is absorbed between the two.", "The transition across r²SCAN+rVV10's least direct gap, at the zone-boundary point k = (0, 0, 1.5), is forbidden or nearly so: its Kane energy 2|p|²/m is under 0.01 eV. The first transition at that point whose mean Kane energy is 1 eV or more lies 0.25 eV higher.", "Some polarisation reaches 1 per μm at 4.97 eV, and at 5.13 eV all of them do, a spread of 0.16 eV. By axis, it is first reached at 5.13 eV across c and 4.97 eV along c.", "Up to 12 eV, the mean ε₂, smoothed by 0.1 eV, has peaks of 6.4 at 6.6 eV and 2.0 at 8.4 eV.", "Spin–orbit coupling, which is left out, narrows the least direct gap by 0.54 eV, and may move the onsets by as much.", "The remaining notes are on the crystal's structure and ground state.", "Another structure of this formula, one built by analogy with a form of RbPbI₃, in space group Pnma, lies 42 meV per atom below the crystal."]}, "run_times": {"this_property": ["HSE06 single point with band energies (10 atoms, 16 k-points, bands at 2 k-points): 16 s on 16 vCPUs (AMD EPYC).", "r²SCAN+rVV10 single point with independent-particle optics (10 atoms, 4×4×4 k-mesh, 105 bands, k·p interpolation between the k-points): 49 s on 4 vCPUs (Intel Xeon).", "r²SCAN+rVV10 single point with independent-particle optics (10 atoms, 4×4×4 k-mesh, 1 k-point for the optics, 29 empty bands): 40 s on 4 vCPUs (Intel Xeon).", "Together these used 10 vCPU-minutes."]}}